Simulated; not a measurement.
{"formula": "Zn2SnO4", "space_group": "Imma", "property": "barrier to an ion's migration", "of": {"ion": "Zn", "charge": 2, "mechanism": "vacancy", "path": "the easiest that leads in all three directions"}, "method": {"name": "r²SCAN in a supercell, on paths from nudged elastic bands in the learned potential PET-MAD", "program": "The DFT code, with UPET 0.3.1 and ASE 3.30 for the paths", "known_error": "For doubly charged ions in crystals without moments we have compared only four barriers with measurements, which plain r²SCAN missed by 0.1 to 0.3 eV, three of them too low."}, "notes": ["The barrier is the least energy, above the lowest form of one isolated vacancy, at which the hops that were found join into one network in three directions. The energy to make the vacancy, its binding to other defects, and zero-point motion are left out.", "The supercell has 56 atoms and repeats every 8.7 Å, with the crystal's lattice held. The vacancy is made by removing Zn²⁺, against a uniform background charge, so no polaron goes with it.", "The potential's own figures and the size corrections come from structures that the learned potential PET-MAD relaxed and DFT didn't. The potential was trained on r²SCAN, and has no notion of charge.", "Each energy has its own size correction, for the strain between the defect and its periodic copies, which the potential finds in a cell of 224 atoms. By a sum over point charges, the charge's interaction with its copies makes the barrier too high by about 1.0 eV divided by the static permittivity, which wasn't calculated.", "An element's sites are numbered in the order in which the structure lists them.", "The search follows a limited number of forms and hops, and can miss a lower path.", "Fixed settings of the search for hops, unless a run says otherwise: BFGS relaxes the defect's forms to 0.015 eV/Å or for 150 steps, whichever comes first. Each hop is first relaxed halfway along, in up to 5 of the roomiest ways past the atoms in between. Only hops that may bear on a barrier, and a few more, get a band, by one of those ways. Another way gets one only if its middle lies below that band's top, so a lower way can be missed. A band starts with 5 to 9 images between its ends, and has springs of 1 eV/Å² and the improved tangent. FIRE moves it to 0.3 eV/Å or for 25 steps, and then, with its top image climbing and looser limits for the others, to 0.04 eV/Å or for 80 steps. A band that passes a resting place is split there. A top image that hasn't settled is then moved on its own, by BFGS. A hop is given up if its ends relax to other places, if over 0.12 eV/Å is left on its top image, or if an atom jumps over 2.2 Å between images. In a larger cell BFGS relaxes each form and saddle to 0.01 eV/Å or for 110 steps, with a saddle kept from moving along its band. Any band still running 120 minutes into the search is stopped, and so is any relaxation at 180 minutes.", "Fixed settings of DFT's correction of a hop: it takes up to 10 quasi-Newton steps, which start from the potential's force constants and move no atom over 0.2 Å. They end once the next is predicted to change the energy by under 0.02 eV, or 0.06 after the last that is allowed, and that change is added. A saddle whose first forces reach 0.15 eV/Å (rms) is also tested by a step off it, if any step is left.", "The values leave out spin–orbit coupling.", "The remaining notes are on the crystal's structure and ground state.", "The gap of an oxide of Zn, Cd, In or tetravalent Sn in r²SCAN is often half the real one."], "caution": "Some of these results are doubtful; see the notes after them.", "values": {"barrier_in_all_three_directions_eV": 1.59, "hops_calculated_in_DFT": [{"between": "Zn2 and Zn2", "length_Å": 3.96, "direction": "in the bc plane", "saddle_above_the_lowest_form_eV": 1.59}, {"between": "Zn1 and Zn2", "length_Å": 3.71, "direction": "in the ac plane", "saddle_above_the_lowest_form_eV": 1.62}, {"between": "Zn1 and Zn2", "length_Å": 3.59, "saddle_above_the_lowest_form_eV": 1.64}], "energy_above_the_lowest_form_eV": {"Zn1": 0.0, "the split form on Zn1/Zn1": 0.06}, "neighbours_of_the_moving_ion": {"at_the_limiting_saddle": "6 O at 2.19 to 2.30 Å and 2 Sn at 3.08 Å", "nearest_other_atom_there": "Zn at 3.10 Å", "nearest_O_there_had_they_not_moved": "2.23 to 2.31 Å", "nearest_O_when_it_is_on_its_lattice_site": "4 at 1.98 to 2.02 Å"}, "size_correction_in_the_barrier_eV": -0.1, "by_the_learned_potential_alone": {"barrier_in_all_three_directions_eV": 1.47, "energies_along_the_limiting_hop_without_size_correction_eV": [0.41, 0.78, 1.21, 1.51, 1.58, 1.49, 1.18, 0.76, 0.41], "limiting_hop_bows_by_Å": 0.0}}, "structure": {"cell": {"a": 5.996, "b": 6.236, "c": 8.672}, "sites": [["Zn", "4c", 0.25, 0.25, 0.25], ["Zn", "4e", 0, 0.25, 0.641], ["Sn", "4a", 0, 0, 0], ["O", "8h", 0, 0.0168, 0.2348], ["O", "8i", 0.2332, 0.25, 0.0008]], "relaxed_in": "r²SCAN", "starting_structure": "a calculated one from the Materials Project"}, "ground_state": {"method": "r²SCAN", "program": "dft", "energy_above_hull_meV_per_atom": 19, "magnetic_order": "none"}, "notes_on_the_results": {"notes": ["As the potential relaxes it, without DFT, the vacancy is lowest at Zn1. It is 0.01 eV higher when split, with one Zn between two empty sites, Zn1 and Zn1, that lie 3.00 Å apart (that Zn has 4 O at 1.88 to 2.07 Å); and 0.44 eV higher at Zn2.", "The path also needs 1 other kind of hop, with a lower saddle, which this calculation left to the potential.", "On the potential's vacancy and saddle, r²SCAN found forces of 0.23 eV/Å (rms). Relaxing them in r²SCAN moved atoms by up to 0.04 Å. That took 2 steps for the vacancy and 1 step for the saddle.", "Of 13 candidate hops, the potential has a finished band for 9. With no correction for the cell's size, it has the limiting hop's top at 1.58 eV. The lowest hops that this calculation left to the potential are one from Zn1 to the split form on Zn1/Zn1, of 1.69 Å in the ac plane, with its top at 0.19 eV; one from Zn2 to Zn2, of 3.54 Å in the ac plane, at 1.01 eV; one from the split form on Zn1/Zn1 to Zn2, in which 2 atoms move, but not in step, by 3.71 and 1.69 Å, at 1.48 eV. Those with no finished band include one from Zn1 to Zn1, of 5.34 Å along ⟨011⟩, whose roughly relaxed middle lies at 3.26 eV.", "The easiest path, which crosses the crystal along a, takes 0.19 eV, by a calculation that rests partly on structures which only the potential relaxed.", "In the supercell the potential has 0.19 eV for the saddle that limits its own easiest path, and on the same structures, with no atom moved, a second potential, PET-OMat, has 0.21 eV.", "The remaining notes are on the crystal's structure and ground state.", "Learned potentials relaxed some other structures of this formula and put them higher, and DFT didn't calculate them, so one may still be lower."]}, "run_times": {"this_property": ["The learned potential PET-MAD, relaxations and nudged elastic bands for a vacancy's hops, then single points of the smaller cell in PET-OMat (55 atoms, at least 9 paths, minima and saddles relaxed again with 223 atoms): 10 min on 16 vCPUs (AMD EPYC).", "The learned potential PET-MAD, finite-difference Hessian to precondition DFT's steps, 5 runs (55 atoms): 31 to 49 s each on 4 vCPUs, summing to 3.4 min.", "r²SCAN single point, 24 runs (55 atoms, 1 k-point, charged cell): 12 to 16 s each on 4 vCPUs (AMD EPYC), summing to 5.5 min.", "Together these used 3.2 vCPU-hours."]}}